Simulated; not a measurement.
{"formula": "Sr3Hf2O7", "space_group": "I4/mmm", "property": "electronic permittivity and Born charges", "method": {"name": "HSE06 perturbation theory, with the ions held, on the structure from r²SCAN", "program": "dft", "known_error": "In our tests of HSE06 on 19 crystals without moments, the electronic permittivity was typically 2% from the measured one, and at worst 35% too low."}, "notes": ["The indices and the reflectance, at normal incidence, hold well below the gap and above the vibrations, and the polarisability is by Clausius and Mossotti's relation. A single permittivity is a mean over directions, and the single index and the reflectance follow from the mean electronic permittivity. The principal indices are listed lowest first, and the birefringence is their spread.", "Tensors have x along a and y in the plane of a and b, and a Born tensor is that of the atom at its site's listed position, with a row for each direction of the field. An element's sites are numbered in the structure's order.", "The structure's stability wasn't tested in HSE06.", "The values leave out spin–orbit coupling.", "The remaining notes are on the crystal's structure and ground state.", "The gap in r²SCAN is typically 20 to 30% too narrow, by our tests."], "caution": "The crystal's structure or ground state is in some doubt; see the notes after the results.", "structure": {"cell": {"a": 4.108, "c": 20.902}, "sites": [["Sr", "2a", 0, 0, 0], ["Sr", "4e", 0, 0, 0.1865], ["Hf", "4e", 0, 0, 0.4004], ["O", "2b", 0, 0, 0.5], ["O", "4e", 0, 0, 0.3014], ["O", "8g", 0, 0.5, 0.0979]], "relaxed_in": "r²SCAN", "starting_structure": "a calculated one from the Alexandria database"}, "values": {"electronic_permittivity": 3.69, "refractive_index": 1.92, "principal_refractive_indices": [1.918, 1.918, 1.928], "birefringence": 0.01, "reflectance_below_the_gap": 0.1, "electronic_polarisability_Å3_per_formula_unit": 19.9, "electronic_permittivity_tensor": [[3.68, 0, 0], [0, 3.68, 0], [0, 0, 3.72]], "born_charges_e": [{"site": "Sr1", "mean": 2.54, "tensor": [[2.58, 0, 0], [0, 2.58, 0], [0, 0, 2.48]]}, {"site": "Sr2", "mean": 2.47, "tensor": [[2.33, 0, 0], [0, 2.33, 0], [0, 0, 2.77]]}, {"site": "Hf", "mean": 5.4, "tensor": [[5.49, 0, 0], [0, 5.49, 0], [0, 0, 5.2]]}, {"site": "O1", "mean": -2.66, "tensor": [[-1.87, 0, 0], [0, -1.87, 0], [0, 0, -4.24]]}, {"site": "O2", "mean": -2.48, "tensor": [[-1.9, 0, 0], [0, -1.9, 0], [0, 0, -3.63]]}, {"site": "O3", "mean": -2.67, "tensor": [[-4.41, 0, 0], [0, -1.87, 0], [0, 0, -1.73]]}]}, "ground_state": {"method": "r²SCAN", "program": "dft", "energy_above_hull_meV_per_atom": 27, "magnetic_order": "none"}, "notes_on_the_results": {"notes": ["The remaining notes are on the crystal's structure and ground state.", "Another structure of this formula, one from the Materials Project in space group Ccce, lies 15 meV per atom below the crystal."]}, "run_times": {"this_property": ["HSE06 single point (12 atoms, 25 k-points): 9 s on 16 vCPUs (AMD EPYC).", "HSE06 DFPT permittivity and Born charges with their ground state (12 atoms, 25 k-points): 3.3 min on 16 vCPUs (AMD EPYC).", "Together these used 55 vCPU-minutes."]}}